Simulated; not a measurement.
{"formula": "Li6I5Br", "space_group": "C2/m", "property": "relaxed structure and formation energy", "method": {"name": "r²SCAN+rVV10", "program": "our DFT code"}, "notes": ["A learned potential took the relaxation's first steps, and DFT finished it. No distortion of lower symmetry was looked for, except any that an order of spins or orbitals brings, so the crystal may be unstable against one.", "The values with spin–orbit coupling rest on a further run, with no atom moved. All the others leave it out. In our tests on six compounds, our DFT code and VASP differed by 0.01 eV per atom on average in the coupling's effect on the formation energy.", "The hull is built from a list of measured and predicted phases of these elements, in the same method. Most of those were relaxed by a learned potential and then loosely by DFT, which in a few left the potential's cell as it was.", "A label such as Li1 counts that element's sites, in the structure's order.", "The formation energy is relative to bcc Li, solid I₂ and solid Br₂.", "Our list of phases has no other structure of this formula, so none was compared.", "The gap of a halide in r²SCAN+rVV10 is typically 25 to 35% too narrow, by our tests.", "With spin–orbit coupling a gap in r²SCAN+rVV10 is usually too narrow, so it needn't be nearer the real one than the gap without."], "values": {"formation_energy_eV_per_atom": -1.418, "energy_above_hull_meV_per_atom": 9, "cohesive_energy_eV_per_atom": 2.96, "band_gap_eV": 4.86, "gap_is_direct": false, "least_direct_gap_eV": 4.88, "density_g_per_cm3": 4.1, "volume_Å3_per_atom": 25.52, "magnetic_order": "none", "formation_energy_with_spin_orbit_eV_per_atom": -1.405, "band_gap_with_spin_orbit_eV": 4.55, "least_direct_gap_with_spin_orbit_eV": 4.55, "dimensions_of_bonding": 3, "is_polar": false, "nearest_neighbours_Å": {"Li–Br": 2.82, "Li–I": 2.92}, "neighbours": {"Li1": "1 Br at 2.82 Å and 5 I (2 at 2.92, 2 at 2.97 and 1 at 3.07 Å) [LiBrI₅ octahedron]", "Li2": "1 Br at 2.82 Å and 5 I at 2.92 to 3.08 Å [LiBrI₅ octahedron]", "I1": "6 Li (4 at 2.93 and 2 at 3.07 Å)", "I2": "6 Li (4 at 2.92 and 2 at 3.08 Å)", "I3": "6 Li (2 at 2.96 and 4 at 2.97 Å)", "Br": "6 Li at 2.82 Å"}, "shortest_distances_of_other_pairs_Å": {"Li–Li": 3.95}, "lowest_mixture_of_other_formulas": [{"formula": "LiI", "space_group": "Fm-3m", "share_of_atoms": 0.833, "formation_energy_eV_per_atom": -1.365, "structure_is_from": "the Materials Project"}, {"formula": "LiBr", "space_group": "Fm-3m", "share_of_atoms": 0.167, "formation_energy_eV_per_atom": -1.736, "structure_is_from": "the Materials Project"}], "energy_above_that_mixture_meV_per_atom": 9}, "structure": {"cell": {"a": 7.213, "b": 12.496, "c": 7.205, "beta": 109.45}, "sites": [["Li", "4i", 0.2641, 0, 0.7433], ["Li", "8j", 0.2389, 0.3418, 0.7426], ["I", "2a", 0, 0, 0], ["I", "4g", 0, 0.334, 0], ["I", "4h", 0, 0.1671, 0.5], ["Br", "2d", 0, 0.5, 0.5]], "relaxed_in": "r²SCAN+rVV10", "before_relaxation": {"source": "a calculated one from the Alexandria database", "space_group": "C2/m", "cell": {"a": 7.27, "b": 12.62, "c": 7.282, "beta": 109.49}, "sites": [["Li", "4i", 0.2637, 0, 0.7432], ["Li", "8j", 0.2391, 0.342, 0.7425], ["I", "2a", 0, 0, 0], ["I", "4g", 0, 0.3343, 0], ["I", "4h", 0, 0.1673, 0.5], ["Br", "2d", 0, 0.5, 0.5]]}}, "notes_on_the_results": {"notes": ["Through its 5 I and 1 Br, each Li shares edges with 12 Li, and corners with 6 Li (Li–Br/I–Li 176 to 180°).", "The relaxed crystal is itself among the listed phases, one from Alexandria.", "No moments survive from a start with parallel spins.", "The band gap is indirect, from the zone-boundary point k = (0, 1, 0) to Γ. The least direct gap lies at Γ. Here k is in the reciprocal axes of the conventional cell."], "on_the_method": {"known_error": "On compounds with a large volume per atom in our tests, it missed measured formation enthalpies by 0.06 eV per atom and volumes by 1.7% on average. Its competing phases and elements may have used any of our builds. Put on one zero, their energies agreed within 0.13 meV per atom in nine of ten, but about one magnetic run in fifty ended in another state."}}, "run_times": {"relaxation_and_ground_state": ["The learned potential PET-MAD, first guess at the structure, which DFT may not use (12 atoms): 13 s on 4 vCPUs (AMD EPYC).", "Our DFT code, r²SCAN+rVV10 single point, 2 runs (12 atoms): 8 s (3×3×3 k-mesh) and 26 s (36 k-points, spin-polarised) on 4 vCPUs (Intel Xeon).", "Our DFT code, r²SCAN+rVV10 single point (12 atoms, 5×5×5 k-mesh): 17 s on 16 vCPUs (Intel Xeon).", "Our DFT code, r²SCAN+rVV10 relaxation (12 atoms, 36 k-points, 5 steps): 4 s on 16 vCPUs (AMD EPYC).", "Our DFT code, r²SCAN+rVV10 single point with band energies (12 atoms, 36 k-points, bands at 79 k-points): 12 s on 16 vCPUs (Intel Xeon).", "Our DFT code, r²SCAN+rVV10 single point with band energies (12 atoms, 36 k-points, bands at 18 k-points): 21 s on 4 vCPUs (Intel Xeon).", "Our DFT code, r²SCAN+rVV10+SOC single point with band energies, 2 runs (12 atoms, 3×3×3 k-mesh): 5 s (with a search for the band edges over many further k-points) and 8 s (bands at 9 k-points) on 16 vCPUs.", "Together these used 17 vCPU-minutes."]}}